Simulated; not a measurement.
{"material": "amorphous SiO₂/largely crystalline HfO₂ with an oxide layer of 75% Sm and 25% Al", "family": "dipole layers between amorphous silica and largely crystalline hafnia", "design": {"dopant": "Sm", "codopant": "Al", "share": 25}, "added_cations_1e14_per_cm2": {"Al": 1.81, "Sm": 5.44}, "method": "Learned potentials made this structure. NEP89 quenched the two films, and PET-MAD relaxed them, and then, with every mass set to 25 u, melted the middle of the stack at 5000 K, held it at 3200 K for 4.5 ps, cooled it to 1400 K in 9 ps and then to 100 K, and relaxed it. r²SCAN in our DFT code at 500 eV (PAW, Γ point, dipole correction) then relaxed it for up to 12 steps, towards 0.12 eV/Å. Atoms tagged 0 stayed where the potentials put them, and those tagged 2 moved as one body. The undoped stacks' and crystalline oxides' values were calculated beforehand in our DFT code, with the same PAW files. A threshold shift is the vacuum step of a blank, which is the same stack with a layer of HfO₂, less this stack's. The learned potential is poor for open 4f shells, so it melted Y in place of Sm, and only the DFT relaxation tells the two apart. There Sm is trivalent, with its 4f electrons held in the core, so their levels are left out of the gap.", "check_against_measurements": "This method missed its check: for six elements, differences between mean shifts were 0.32 V off, where 0.25 was allowed and predicting no change gives 0.44. That supports a large change's direction, and not its size. The other quantities are unchecked. Measured with Al alone, in other stacks: +40 mV for each 10¹⁴/cm² (Suarez-Segovia et al., IEEE Electron Device Letters), and +0.12 V for 0.56 nm of its oxide (Zheng et al., IEEE Transactions on Electron Devices, 2022). No measured shift was compared for Sm.", "limits": "There is no silicon channel, gate metal or fixed charge, and the layer was put at the interface by hand. The potentials have no explicit long-range electrostatics. PET-MAD's energies favour large dipoles more than r²SCAN's do, so it probably exaggerates differences between layers. The slab's free faces can set its gap. The melt's height is fixed by an assumed volume for each oxide, which the added thickness mostly repeats.", "note": "This is one small glass. Its step scatters from glass to glass by 0.6 to 1.2 V, depending on the layer, so only the mean of many is a prediction. A state's shares are as our DFT code divides it among the atoms, and another division would give other shares.", "caution": "Some of these results are doubtful; see the notes after them.", "zero_of_the_shifts": "The blank only adds HfO₂ to HfO₂, which should shift nothing, yet its vacuum step lies 0.26 ± 0.05 V from that of the stack with no layer, for an unknown cause. So the zero of these shifts is unsure by about that much, and those from the blank were mostly more negative than the measured ones.", "threshold_shift_of_all_cells_V": {"mean": -0.41, "standard_error": 0.08, "cells": 128, "mean_from_the_stack_with_no_layer": -0.145}, "r2SCAN": {"vacuum_step_hafnia_less_silica_eV": -0.844, "slab_gap_eV": 4.43, "highest_filled_state_shares": {"Si": 0.0, "O": 0.95, "Hf": 0.05, "Sm": 0.0, "Al": 0.0}, "lowest_empty_state_shares": {"Si": 0.02, "O": 0.52, "Hf": 0.2, "Sm": 0.24, "Al": 0.01}, "threshold_shift_V": -0.7, "largest_force_left_eV_per_angstrom": 0.333, "dopants": {"Al": {"effective_coordination_number": 3.96, "oxygen_bond_angstrom": 1.76, "share_of_its_oxygens_on_Si": 0.38, "share_of_its_oxygens_on_Hf": 0.5}, "Sm": {"effective_coordination_number": 5.48, "oxygen_bond_angstrom": 2.312, "share_of_its_oxygens_on_Si": 0.36, "share_of_its_oxygens_on_Hf": 0.64}}, "Si_O_Si_bridges": 43, "oxygens_on_one_Si": 10, "O_O_bonds": 0}, "structure_from_the_learned_potentials": {"cell_angstrom": [10.5, 10.5, 29.0], "elements": "Si O Si Si Si O O O O Si O O Si O O O O O Si O O Si O O Si Si O Si O Si O O O O Si O O Si O Si O O O Si Si O Si Si Si O Si O O O Si O O O O O O O O Si O O O O O Si O O Hf O Hf O O O O O O Hf O O O Hf Hf O Hf O O Hf Hf Hf O O Hf O Hf O O Hf Hf Hf O Hf O O O Hf O O Hf Hf Hf O O O O O O Hf O O Hf O O O O O O O O O O Hf O O Hf Hf O O O O O Sm Sm O O O O Sm O O O O Al Sm Sm O Al Sm O O", "tags": "00001001110001000001110011011001110110111000011011000011100110111100100022121212221221212222211121112112212222112212212112211122222111111211111111111111111111111111", "positions_angstrom": [[8.664, 9.329, 6.187], [10.185, 8.838, 6.126], [7.684, 6.596, 6.04], [7.259, 2.282, 8.466], [8.015, 8.471, 11.565], [2.057, 10.131, 6.108], [5.978, 1.662, 7.673], [4.847, 3.639, 12.124], [10.138, 6.051, 14.834], [2.794, 2.374, 9.044], [9.453, 3.037, 5.194], [3.985, 9.291, 7.584], [4.941, 5.082, 6.214], [8.603, 9.999, 11.565], [10.035, 4.465, 7.443], [1.264, 8.725, 8.172], [8.048, 9.364, 7.707], [1.68, 3.224, 8.24], [7.469, 8.053, 8.507], [4.005, 8.672, 12.504], [3.259, 7.711, 9.487], [4.393, 7.469, 13.614], [6.226, 5.941, 5.697], [8.746, 0.332, 5.577], [5.267, 4.375, 9.122], [4.44, 5.101, 11.717], [8.416, 2.32, 7.351], [8.716, 1.063, 11.112], [4.138, 3.226, 9.277], [5.539, 1.998, 6.127], [4.389, 0.881, 5.856], [0.468, 5.499, 12.491], [1.079, 7.33, 10.666], [7.784, 1.473, 9.818], [3.386, 0.126, 6.898], [2.27, 1.895, 10.492], [0.628, 4.913, 9.917], [2.026, 5.938, 6.061], [8.408, 1.974, 12.452], [5.185, 9.559, 11.717], [6.754, 3.731, 9.001], [6.88, 1.986, 5.204], [7.811, 8.13, 5.439], [4.512, 8.522, 8.885], [0.859, 4.606, 8.357], [10.269, 1.241, 10.665], [1.267, 0.79, 11.119], [1.22, 8.806, 6.551], [1.282, 5.773, 11.117], [5.163, 5.458, 10.312], [9.922, 4.499, 5.814], [8.8, 5.603, 5.418], [1.813, 5.718, 7.662], [5.887, 7.891, 8.366], [8.378, 2.898, 13.812], [8.43, 4.467, 13.442], [5.188, 0.497, 12.36], [4.932, 5.23, 7.817], [3.539, 5.602, 5.595], [1.696, 9.791, 10.53], [2.814, 7.194, 14.099], [0.9, 5.006, 5.297], [4.923, 9.538, 10.112], [1.788, 8.412, 9.668], [8.024, 7.992, 10.006], [8.782, 7.387, 12.48], [4.967, 3.49, 5.903], [1.839, 7.519, 5.808], [2.79, 5.332, 11.568], [8.409, 1.913, 5.78], [7.998, 6.759, 7.655], [3.024, 1.074, 8.141], [6.09, 5.221, 22.281], [7.201, 3.471, 21.99], [4.825, 0.114, 19.555], [9.923, 10.468, 21.793], [1.654, 7.396, 16.81], [7.532, 1.722, 23.804], [8.604, 8.756, 19.049], [4.723, 1.718, 23.756], [9.922, 3.464, 21.788], [3.425, 10.468, 23.379], [1.43, 0.683, 12.706], [1.953, 10.467, 21.987], [7.203, 10.473, 21.991], [6.758, 1.876, 16.824], [0.838, 1.718, 22.27], [0.889, 5.688, 19.946], [0.84, 8.718, 22.272], [2.281, 8.719, 23.802], [2.28, 1.721, 23.795], [8.678, 3.468, 23.377], [0.84, 5.217, 22.271], [9.032, 3.275, 19.671], [0.224, 9.268, 14.959], [3.576, 5.531, 16.503], [6.09, 8.722, 22.279], [1.35, 4.398, 16.351], [9.75, 6.843, 19.7], [5.618, 5.122, 20.081], [4.674, 10.471, 21.796], [5.087, 6.985, 19.575], [3.601, 3.536, 16.516], [8.677, 10.47, 23.379], [7.534, 5.219, 23.806], [1.6, 2.072, 18.634], [9.975, 1.719, 23.749], [4.724, 5.22, 23.755], [1.952, 6.968, 21.988], [6.087, 1.721, 22.28], [4.844, 1.554, 15.87], [2.378, 1.773, 16.759], [3.426, 6.967, 23.38], [3.423, 3.468, 23.379], [1.796, 5.713, 18.051], [9.92, 6.967, 21.789], [4.724, 8.718, 23.752], [3.796, 9.933, 17.908], [2.281, 5.218, 23.801], [0.415, 8.667, 20.174], [5.822, 1.818, 20.176], [8.68, 6.968, 23.38], [7.534, 8.724, 23.806], [0.3, 0.487, 17.946], [4.617, 3.344, 19.654], [8.502, 1.376, 19.763], [4.672, 6.969, 21.796], [9.976, 5.216, 23.745], [4.672, 3.468, 21.797], [1.953, 3.47, 21.984], [9.976, 8.714, 23.748], [7.016, 2.551, 14.696], [8.088, 3.177, 17.641], [3.337, 6.865, 18.831], [0.594, 1.566, 20.249], [9.847, 10.392, 19.684], [3.396, 3.543, 14.533], [7.202, 6.972, 21.996], [10.3, 7.617, 16.035], [7.326, 9.065, 17.57], [6.235, 0.299, 18.074], [5.692, 8.831, 20.177], [2.832, 3.884, 18.591], [8.569, 5.243, 19.864], [9.604, 2.6, 14.897], [2.003, 5.204, 14.386], [10.13, 0.639, 15.882], [5.86, 7.681, 17.817], [3.073, 9.811, 15.303], [6.478, 8.628, 12.047], [10.126, 6.252, 17.706], [4.996, 2.192, 13.613], [3.354, 1.601, 19.593], [5.218, 7.901, 14.883], [8.09, 0.331, 16.442], [0.084, 3.455, 18.424], [3.56, 0.458, 16.48], [9.659, 4.305, 16.524], [1.986, 9.328, 13.594], [4.921, 6.164, 12.839], [9.371, 5.91, 13.187], [3.831, 7.863, 16.578], [8.438, 8.087, 16.32], [5.278, 3.207, 17.737]]}, "structure_after_r2SCAN": {"cell_angstrom": [10.5, 10.5, 29.0], "elements": "Si O Si Si Si O O O O Si O O Si O O O O O Si O O Si O O Si Si O Si O Si O O O O Si O O Si O Si O O O Si Si O Si Si Si O Si O O O Si O O O O O O O O Si O O O O O Si O O Hf O Hf O O O O O O Hf O O O Hf Hf O Hf O O Hf Hf Hf O O Hf O Hf O O Hf Hf Hf O Hf O O O Hf O O Hf Hf Hf O O O O O O Hf O O Hf O O O O O O O O O O Hf O O Hf Hf O O O O O Sm Sm O O O O Sm O O O O Al Sm Sm O Al Sm O O", "tags": "00001001110001000001110011011001110110111000011011000011100110111100100022121212221221212222211121112112212222112212212112211122222111111211111111111111111111111111", "positions_angstrom": [[8.664, 9.329, 6.187], [10.185, 8.838, 6.126], [7.684, 6.596, 6.04], [7.259, 2.282, 8.466], [7.914, 8.524, 11.538], [2.057, 10.131, 6.108], [5.978, 1.662, 7.673], [4.553, 3.804, 12.222], [9.52, 5.98, 14.653], [2.813, 2.388, 9.019], [9.453, 3.037, 5.194], [3.985, 9.291, 7.584], [4.941, 5.082, 6.214], [8.627, 9.991, 11.548], [10.035, 4.465, 7.443], [1.264, 8.725, 8.172], [8.048, 9.364, 7.707], [1.68, 3.224, 8.24], [7.469, 8.053, 8.507], [3.888, 8.872, 12.452], [3.23, 7.765, 9.532], [4.221, 7.658, 13.555], [6.226, 5.941, 5.697], [8.746, 0.332, 5.577], [5.258, 4.394, 9.144], [4.277, 5.263, 11.73], [8.416, 2.32, 7.351], [8.635, 1.064, 11.106], [4.151, 3.222, 9.265], [5.539, 1.998, 6.127], [4.389, 0.881, 5.856], [0.15, 5.553, 12.361], [0.972, 7.429, 10.672], [7.782, 1.417, 9.758], [3.386, 0.126, 6.898], [2.26, 1.957, 10.468], [0.543, 4.964, 9.877], [2.026, 5.938, 6.061], [8.116, 1.909, 12.38], [5.113, 9.663, 11.639], [6.743, 3.725, 9.028], [6.88, 1.986, 5.204], [7.811, 8.13, 5.439], [4.512, 8.522, 8.885], [0.859, 4.606, 8.357], [10.216, 1.326, 10.785], [1.246, 0.897, 11.118], [1.22, 8.806, 6.551], [1.113, 5.849, 11.095], [5.086, 5.474, 10.328], [9.922, 4.499, 5.814], [8.8, 5.603, 5.418], [1.813, 5.718, 7.662], [5.887, 7.891, 8.366], [7.756, 2.913, 13.632], [7.891, 4.445, 13.122], [5.222, 0.65, 12.102], [4.932, 5.23, 7.817], [3.539, 5.602, 5.595], [1.58, 9.854, 10.548], [2.655, 7.274, 13.96], [0.9, 5.006, 5.297], [4.902, 9.59, 10.038], [1.758, 8.469, 9.68], [7.994, 8.01, 10.001], [8.612, 7.415, 12.446], [4.967, 3.49, 5.903], [1.839, 7.519, 5.808], [2.63, 5.505, 11.529], [8.409, 1.913, 5.78], [7.998, 6.759, 7.655], [3.024, 1.074, 8.141], [5.178, 5.191, 22.094], [6.29, 3.441, 21.804], [4.036, 0.075, 19.351], [9.011, 10.438, 21.606], [1.022, 7.156, 16.301], [6.62, 1.692, 23.618], [7.782, 8.754, 18.733], [3.811, 1.688, 23.57], [9.01, 3.434, 21.602], [2.514, 10.438, 23.193], [1.578, 0.815, 12.682], [1.041, 10.437, 21.801], [6.291, 10.443, 21.805], [6.009, 1.81, 16.63], [-0.074, 1.688, 22.083], [0.058, 5.663, 19.767], [-0.072, 8.688, 22.086], [1.369, 8.689, 23.616], [1.369, 1.691, 23.609], [7.766, 3.438, 23.191], [-0.072, 5.187, 22.084], [8.195, 3.232, 19.489], [-0.37, 9.23, 14.686], [2.964, 5.444, 16.386], [5.179, 8.692, 22.092], [0.659, 4.35, 16.313], [8.936, 6.844, 19.488], [4.766, 5.086, 19.912], [3.762, 10.441, 21.61], [4.286, 6.954, 19.406], [2.838, 3.463, 16.381], [7.765, 10.44, 23.193], [6.622, 5.189, 23.62], [0.787, 2.028, 18.48], [9.063, 1.689, 23.563], [3.812, 5.19, 23.569], [1.04, 6.938, 21.802], [5.175, 1.691, 22.094], [4.084, 1.542, 15.715], [1.572, 1.697, 16.591], [2.514, 6.937, 23.194], [2.512, 3.438, 23.193], [1.06, 5.691, 17.913], [9.008, 6.937, 21.602], [3.812, 8.688, 23.566], [3.008, 9.91, 17.716], [1.369, 5.188, 23.615], [-0.462, 8.639, 19.989], [4.993, 1.77, 19.996], [7.768, 6.939, 23.194], [6.622, 8.695, 23.62], [-0.476, 0.42, 17.795], [3.8, 3.299, 19.484], [7.643, 1.338, 19.546], [3.761, 6.939, 21.61], [9.064, 5.186, 23.559], [3.761, 3.438, 21.611], [1.041, 3.44, 21.798], [9.064, 8.684, 23.562], [6.362, 2.539, 14.449], [7.265, 3.126, 17.486], [2.535, 6.918, 18.632], [-0.278, 1.544, 20.061], [8.976, 10.366, 19.484], [2.625, 3.532, 14.425], [6.29, 6.942, 21.81], [9.622, 7.616, 15.744], [6.553, 9.0, 17.198], [5.461, 0.228, 17.841], [4.822, 8.799, 20.011], [2.031, 3.858, 18.485], [7.756, 5.227, 19.542], [8.936, 2.689, 14.778], [1.449, 5.391, 14.435], [9.477, 0.65, 15.656], [5.164, 7.586, 17.699], [2.446, 9.785, 15.091], [6.392, 8.727, 12.004], [9.494, 6.408, 17.521], [4.15, 2.077, 13.403], [2.535, 1.543, 19.402], [4.94, 8.124, 14.887], [7.345, 0.297, 16.188], [-0.736, 3.412, 18.275], [2.8, 0.438, 16.301], [8.852, 4.355, 16.4], [1.46, 9.183, 13.292], [4.819, 6.394, 12.754], [8.964, 5.801, 12.97], [3.199, 7.861, 16.386], [7.753, 8.022, 16.025], [4.508, 3.126, 17.6]]}, "notes_on_the_results": {"known_limit": "Where our DFT code holds a lanthanide's 4f shell in the core, it uses pslibrary's PAW files with an added f projector. That projector was set by agreement with VASP, so a repeat in VASP isn't wholly independent. "}, "run_times": ["melt and quench of 2 cells with the learned potential PET-MAD, 64 runs (164 atoms): 2,030 to 4,439 s each on 4 vCPUs (AMD EPYC, Intel Xeon).", "r²SCAN relaxation in our DFT code, 128 runs (164 atoms): 111 to 1,265 s each on 16 vCPUs (AMD EPYC, Intel Xeon).", "HSE06 single point in our DFT code, 4 runs (164 atoms): 467 to 897 s each on 16 vCPUs (AMD EPYC, Intel Xeon)."]}